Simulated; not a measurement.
{"formula": "Ba3Ag3InTe6", "space_group": "Cmc2_1", "property": "spin–orbit splittings at the band edges", "method": {"name": "r²SCAN with spin–orbit coupling", "program": "dft", "known_error": "In our tests on 11 semiconductors with no atom heavier than tellurium, r²SCAN's split-off energies were typically 5% under the measured ones (in Carrier and Wei, arXiv:cond-mat/0403409), while its gaps are usually too narrow, and its spin splittings have had only one test against measurement (Sakano et al., arXiv:1205.3005)."}, "notes": ["The bands, and so the gap, were made self-consistent with spin–orbit coupling, with no atom moved.", "The remaining notes are on the crystal's structure and ground state.", "r²SCAN+rVV10 puts Cu's and Ag's filled d levels too high, so such a compound's gap is typically 0.6 to 1.1 eV too narrow, and can close.", "With spin–orbit coupling a gap in r²SCAN+rVV10 is usually too narrow, so it needn't be nearer the real one than the gap without."], "caution": "The crystal's structure or ground state is in some doubt; see the notes after the results.", "values": {"r²SCAN_gap_without_the_coupling_eV": 0.99, "r²SCAN_gap_with_the_coupling_eV": 0.86, "valence_top_at": "Γ", "conduction_bottom_at": "Γ", "valence_spin_splitting_meV": 0, "valence_spin_splitting_coefficient_α_eV_Å": 0.14, "conduction_spin_splitting_meV": 0, "conduction_spin_splitting_coefficient_α_eV_Å": 0.24}, "structure": {"cell": {"a": 4.578, "b": 28.007, "c": 13.353}, "sites": [["Ag", "4a", 0, 0.1757, 0], ["Ag", "4a", 0, 0.2692, 0.1817], ["Ag", "4a", 0, 0.2834, 0.6102], ["Ba", "4a", 0, 0.2971, 0.9037], ["Ba", "4a", 0, 0.3996, 0.2245], ["Ba", "4a", 0, 0.4206, 0.6186], ["In", "4a", 0, 0.0216, 0.4569], ["Te", "4a", 0, 0.0123, 0.6641], ["Te", "4a", 0, 0.0771, 0.9171], ["Te", "4a", 0, 0.1667, 0.2121], ["Te", "4a", 0, 0.1801, 0.6035], ["Te", "4a", 0, 0.2986, 0.3914], ["Te", "4a", 0, 0.4264, 0.8929]], "relaxed_in": "r²SCAN+rVV10", "starting_structure": "a calculated one from the Open Quantum Materials Database"}, "ground_state": {"method": "r²SCAN+rVV10", "program": "dft", "energy_above_hull_meV_per_atom": 0, "magnetic_order": "none"}, "notes_on_the_results": {"notes": ["Without the coupling, neither edge is a threefold level that lies clear of the other bands, so no split-off energy is given.", "Spins at the valence edge: the band's two branches lie within 1 meV of each other. Near Γ they part by 2αk, with a linear coefficient α of 0.14 eV Å along [1 0 0] and next to nothing across it. The spins keep mostly to one axis, along [0 1 0]. Their component along it makes up 100% of their squared length, with each direction of k weighted by its splitting squared. Rashba's pattern makes up 45% of the spins' squared length, with the same weights.", "Spins at the conduction edge: the band's two branches lie within 1 meV of each other. Near Γ they part by 2αk, with a linear coefficient α of 0.24 eV Å along [1 0 0], 0.08 along [0 1 0], and next to nothing at right angles to both. The spins mix Rashba's pattern with Dresselhaus's. Their component along any one axis makes up at most 89% of their squared length, with each direction of k weighted by its splitting squared. Rashba's pattern makes up 81% of the spins' squared length, with the same weights.", "The remaining notes are on the crystal's structure and ground state.", "The ground state's band edges weren't searched for again with spin–orbit coupling, so its gap with that may be too wide."]}, "run_times": {"this_property": ["r²SCAN single point (26 atoms, 10 k-points): 37 s on 4 vCPUs (AMD EPYC).", "r²SCAN single point (26 atoms, 60 k-points): 34 s on 16 vCPUs (Intel Xeon).", "r²SCAN single point with band energies, 2 runs (26 atoms, 40 k-points): 33 s (bands at 4 k-points) and 68 s (bands at 54 k-points) on 16 vCPUs.", "r²SCAN+SOC single point with band energies (26 atoms, 20 k-points, with a search for the band edges over many further k-points): 8.1 min on 16 vCPUs (AMD EPYC).", "Together these used 2.8 vCPU-hours."]}}